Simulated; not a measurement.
{"formula": "CaSO4", "space_group": "Pnma", "property": "lattice thermal conductivity", "of": {"temperature_K": 300}, "method": {"name": "harmonic phonons by finite displacements in r²SCAN", "program": "Our DFT code for the forces and phonopy 4.13 for the interpolation, with our own scripts for the force constants and sums", "known_error": "In our tests of r²SCAN, 11 of 136 crystals with a measured structure had an imaginary mode, and in 7 crystals whose lowest mode was at 20i to 73i cm⁻¹, VASP's lay within 9 cm⁻¹ of it."}, "notes": ["The remaining notes are on the crystal's structure and ground state.", "The gap in r²SCAN is typically 20 to 30% too narrow, by our tests."], "caution": "Some of these results are doubtful; see the notes after them.", "values": {"conductivity_W_per_m_K": null}, "structure": {"cell": {"a": 7.811, "b": 5.3, "c": 6.826}, "sites": [["Ca", "4c", 0.1924, 0.25, 0.1786], ["S", "4c", 0.0529, 0.25, 0.6772], ["O", "4c", 0.1991, 0.25, 0.54], ["O", "4c", 0.3884, 0.25, 0.9251], ["O", "8d", 0.0637, 0.0208, 0.8029]], "relaxed_in": "r²SCAN", "starting_structure": "a calculated one from the Materials Project"}, "ground_state": {"method": "r²SCAN", "program": "our DFT code", "energy_above_hull_meV_per_atom": 44, "magnetic_order": "none"}, "notes_on_the_results": {"notes": ["No conductivity was calculated, since the Boltzmann equation needs every phonon to be real.", "There are imaginary modes at 4 of the 8 wavevectors that were calculated. The lowest calculated mode is 98i cm⁻¹ at Γ. It has 59% of its kinetic energy on O and 41% on Ca. O moves furthest. So the crystal would distort at 0 K, unless zero-point motion prevents it. Heat can make such a structure stable, which harmonic phonons can't show.", "The remaining notes are on the crystal's structure and ground state.", "The crystal lies 44 meV per atom above another structure of this formula, a measured one (COD 9017811) in space group Cmcm."]}, "run_times": {"this_property": ["Our DFT code, r²SCAN single point (24 atoms, 64 k-points): 17 s on 4 vCPUs (AMD EPYC).", "Our DFT code, r²SCAN single point, 93 runs: from 9 s (24 atoms, 64 k-points) to 29 s (48 atoms, 32 k-points) on 16 vCPUs, summing to 32 min.", "Our DFT code, r²SCAN DFPT permittivity and Born charges with their ground state (24 atoms, 36 k-points, further k-points of its own for the field's response): 16 s on 16 vCPUs (AMD EPYC).", "phonopy, phonon spectrum and thermal properties from given force constants (24 atoms): 5 s on 4 vCPUs (AMD EPYC).", "phonopy, phonon density of states from given force constants (24 atoms): 2 s on 4 vCPUs (AMD EPYC).", "Together these used 8.5 vCPU-hours."]}}